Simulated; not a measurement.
{"formula": "Tm2Cu(SO4)2(TeO3)2", "space_group": "P-1", "property": "dielectric response", "method": {"name": "r²SCAN finite displacements for the vibrations and the Born charges, by forces and Berry phases, and HSE06 perturbation theory for the electronic permittivity, at 0 K, in its magnetic order", "program": "our DFT code", "known_error": "In our tests of this method on magnetic insulators in which HSE06 gave a value, most of them with a U, the electronic permittivity was typically 5% from the measured one (12 crystals, whose mean errors reached 10%), and the static one typically 7% (15, many measured at room temperature, whose mean errors reached 21%), but no tested crystal had 4f in the core."}, "notes": ["Perturbation theory here doesn't take r²SCAN with spin, so the electronic permittivity is HSE06's, on the same structure.", "The indices and the reflectance, at normal incidence, hold well below the gap and above the vibrations, and the polarisability is by Clausius and Mossotti's relation. A single permittivity is a mean over directions, and the single index and the reflectance follow from the mean electronic permittivity. The principal indices are listed lowest first, and the birefringence is their spread.", "Tensors have x along a and y in the plane of a and b, and a Born tensor is that of the atom at its site's listed position, with a row for each direction of the field. An element's sites are numbered in the structure's order.", "The listed frequencies are harmonic, at Γ and transverse, with each degenerate set given once. Stability away from Γ wasn't calculated.", "The values leave out spin–orbit coupling.", "The remaining notes are on the crystal's structure and ground state.", "Tm is calculated as trivalent, with its 4f electrons held in the core, so their moment and levels are left out. Its PAW file is pslibrary's, regenerated with an added f projector that was set by agreement with VASP.", "Tm's empty 4f level may really lie below the conduction band, and narrow the gap.", "The ground state's values with spin–orbit coupling are our DFT code's without it, plus the changes that VASP finds in r²SCAN, since our DFT code can't add it with our PAW files that hold 4f electrons in the core.", "r²SCAN can choose the wrong magnetic order, or give one to a crystal that really has none."], "caution": "The crystal's structure or ground state is in some doubt; see the notes after the results.", "structure": {"cell": {"a": 5.127, "b": 7.77, "c": 8.042, "alpha": 62.46, "beta": 74, "gamma": 85.08}, "sites": [["Tm", "2i", 0.0657, 0.251, 0.5212], ["Cu", "1a", 0, 0, 0], ["Te", "2i", 0.4934, 0.7253, 0.1554], ["S", "2i", 0.2586, 0.7471, 0.7483], ["O", "2i", 0.1441, 0.7423, 0.9379], ["O", "2i", 0.1476, 0.585, 0.7354], ["O", "2i", 0.1763, 0.9237, 0.5915], ["O", "2i", 0.2491, 0.5575, 0.3911], ["O", "2i", 0.2513, 0.9273, 0.16], ["O", "2i", 0.2708, 0.1879, 0.7518], ["O", "2i", 0.4433, 0.2607, 0.2898]], "relaxed_in": "r²SCAN", "starting_structure": "a measured one from the Crystallography Open Database"}, "values": {"static_permittivity": 9.46, "electronic_permittivity": 3.32, "ionic_permittivity": 6.13, "refractive_index": 1.82, "principal_refractive_indices": [1.752, 1.845, 1.87], "birefringence": 0.117, "reflectance_below_the_gap": 0.085, "electronic_polarisability_Å3_per_formula_unit": 28.4, "static_permittivity_tensor": [[10.3, 0.37, 0.27], [0.37, 9.13, -0.85], [0.27, -0.85, 8.9]], "electronic_permittivity_tensor": [[3.49, 0.01, 0.02], [0.01, 3.21, -0.16], [0.02, -0.16, 3.27]], "born_charges_e": [{"site": "Tm", "mean": 4.13, "tensor": [[4.26, -0.16, 0.16], [0.15, 3.79, 0.2], [0, -0.01, 4.33]]}, {"site": "Cu", "mean": 1.98, "tensor": [[2.34, -0.01, -0.19], [-0.19, 1.73, -0.45], [-0.05, 0.02, 1.87]]}, {"site": "Te", "mean": 3.78, "tensor": [[4.48, 0.02, -0.03], [0.12, 3.57, -0.68], [0.12, -0.94, 3.29]]}, {"site": "S", "mean": 3.81, "tensor": [[3.54, -0.06, 0.43], [-0.23, 4.0, 0.65], [-0.12, 0.46, 3.89]]}, {"site": "O1", "mean": -1.68, "tensor": [[-1.3, -0.01, -0.22], [0.08, -1.57, -0.93], [-0.05, -0.84, -2.18]]}, {"site": "O2", "mean": -1.73, "tensor": [[-1.64, -0.16, -0.51], [-0.28, -2.25, -0.11], [-0.44, -0.02, -1.29]]}, {"site": "O3", "mean": -1.75, "tensor": [[-1.42, 0.23, -0.69], [0.3, -2.12, 0.43], [-0.59, 0.38, -1.7]]}, {"site": "O4", "mean": -2.0, "tensor": [[-1.7, 0.09, 0.88], [-0.41, -1.95, 0.86], [0.99, 0.5, -2.35]]}, {"site": "O5", "mean": -1.85, "tensor": [[-2.13, 0.73, 0.26], [0.46, -1.74, 0.23], [-0.16, 0.73, -1.69]]}, {"site": "O6", "mean": -1.98, "tensor": [[-2.79, -1.06, -0.76], [-0.58, -1.34, -0.1], [-0.34, -0.03, -1.82]]}, {"site": "O7", "mean": -1.71, "tensor": [[-2.47, 0.39, 0.59], [0.49, -1.25, -0.32], [0.61, -0.24, -1.41]]}], "infrared_active_frequencies_cm-1": [95, 102, 125, 137, 157, 165, 180, 188, 194, 209, 213, 226, 257, 285, 319, 393, 398, 448, 492, 499, 577, 598, 614, 661, 694, 752, 996, 1056, 1125, 1186], "permittivity_that_each_adds": [0.2, 0.07, 0.63, 0.58, 0.73, 0.43, 0.28, 0.3, 0.1, 0.25, 0.38, 0.16, 0.13, 0.3, 0.27, 0.07, 0.01, 0.15, 0.03, 0.14, 0.03, 0.08, 0.24, 0.1, 0.14, 0.05, 0.02, 0.08, 0.09, 0.1], "other_optical_frequencies_cm-1": [76, 92, 106, 118, 130, 139, 152, 168, 173, 191, 199, 215, 232, 273, 332, 371, 431, 439, 463, 498, 592, 599, 626, 662, 707, 772, 1012, 1089, 1115, 1178], "highest_polar_longitudinal_frequency_cm-1": 1252}, "ground_state": {"method": "r²SCAN", "program": "our DFT code", "energy_above_hull_meV_per_atom": 0, "magnetic_order_without_4f_moments": "antiferromagnetic"}, "notes_on_the_results": {"notes": ["Of the 6.13 that the ions add to the mean permittivity, 0.73 comes from the vibration at 157 cm⁻¹ (kinetic energy 67% O and 20% Tm), 0.63 from that at 125 cm⁻¹ (34% O, 26% Tm, 15% Te, 12% S and 12% Cu) and 0.58 from that at 137 cm⁻¹ (35% O, 27% Cu and 26% Tm). The lowest vibration that adds 0.1 or more is at 95 cm⁻¹ (27% Tm, 26% O, 21% Te and 18% Cu), and adds 0.20. The polar vibrations' mean frequency, weighted by what each adds and taken over inverse squares, is 178 cm⁻¹.", "The lowest optical vibration's kinetic energy is 45% O, 38% Tm and 12% Te, and the highest one's 55% O and 44% S.", "The structure's symmetry forbids piezoelectricity.", "A comparison in PBEsol, with a U of 7 eV on Cu, on the crystal relaxed again, gave no result. One of its runs stopped before its end. That relaxation, and any run in PBEsol with phonons or Berry phases, count in this record's times, but not in its values.", "The remaining notes are on the crystal's structure and ground state.", "Without a U, the gap in r²SCAN of a compound with moments on an open d shell can be several times too narrow."]}, "run_times": {"this_property": ["Our DFT code, r²SCAN finite-difference Γ-point phonons with their ground state (42 atoms, 36 k-points, spin-polarised): 4.1 h on 16 vCPUs (Intel Xeon).", "Our DFT code, r²SCAN single point with Berry-phase polarisation, 64 runs (42 atoms, 48 k-points, spin-polarised): 46 s to 2.6 min each on 16 vCPUs, summing to 82 min.", "Our DFT code, HSE06 single point (42 atoms, 12 k-points, spin-polarised): 14 min on 16 vCPUs (Intel Xeon).", "Our DFT code, HSE06 DFPT permittivity and Born charges with their ground state (42 atoms, 12 k-points, spin-polarised): 38 min on 32 vCPUs (AMD EPYC).", "Our DFT code, PBEsol+U single point, 3 runs (42 atoms, spin-polarised): from 28 s (3×3×3 k-mesh) to 88 s (100 k-points) on 16 vCPUs (AMD EPYC), summing to 2.6 min.", "Our DFT code, PBEsol+U search for the lowest filling of the orbitals (42 atoms, 8 k-points, spin-polarised, light settings): 54 s on 4 vCPUs (AMD EPYC).", "Our DFT code, PBEsol+U relaxation (42 atoms, 3×3×3 k-mesh, spin-polarised, 11 steps): 3.7 min on 16 vCPUs (AMD EPYC).", "Our DFT code, PBEsol+U single point with band energies, 2 runs (42 atoms, 100 k-points, spin-polarised): 2.0 min (bands at 60 k-points) and 3.0 min (bands at 98 k-points) on 16 vCPUs (AMD EPYC).", "Our DFT code, PBEsol+U DFPT Γ-point phonons, permittivity and Born charges with their ground state, unfinished (42 atoms, 36 k-points, spin-polarised): 3.7 h on 16 vCPUs (AMD EPYC).", "Together these used 174 vCPU-hours."]}}